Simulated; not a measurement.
{"formula": "Mo15S19", "space_group": "P6_3/m", "property": "dilute substitutional solute", "of": {"solute": "Si"}, "method": {"name": "r²SCAN supercell, relaxed in a fixed cell and corrected for its strain", "program": "dft", "known_error": "In pure non-magnetic metals, plain r²SCAN missed 22 measured heats of solution by 0.13 eV on average and up to 0.5, 32 changes of volume by 0.6 Å³ and up to 3.8, with transition metals' the worst, and 18 bindings with a vacancy by 0.07 eV and up to 0.2, and all three heats at saturation were 0.3 to 0.7 eV too high; no compound was checked; no magnet was checked in this functional."}, "notes": ["An element's sites are numbered in the order in which the structure lists them."], "caution": "The crystal's structure or ground state is in some doubt; see the notes after the results.", "values": {"replaces": "S", "site": ["S", "12i", 0.0264, 0.3147, 0.5468], "heat_of_solution_from_its_element_eV": 0.85, "chemical_potential_of_the_replaced_atom_for_that_heat_from_its_element_eV": -1.47, "heat_of_solution_at_saturation_eV": 2.17, "change_of_volume_Å3_per_solute_atom": 1.4}, "structure": {"cell": {"a": 9.248, "c": 19.111}, "sites": [["Mo", "6h", 0.161, 0.5053, 0.25], ["Mo", "12i", 0.0157, 0.1738, 0.0632], ["Mo", "12i", 0.1733, 0.6814, 0.1302], ["S", "4e", 0, 0, 0.1598], ["S", "4f", "1/3", "2/3", 0.0337], ["S", "6h", 0.0392, 0.6896, 0.25], ["S", "12i", 0.0158, 0.3793, 0.1434], ["S", "12i", 0.0264, 0.3147, 0.5468]], "relaxed_in": "r²SCAN", "starting_structure": "a measured one from the Crystallography Open Database"}, "ground_state": {"method": "r²SCAN", "program": "dft", "energy_above_hull_meV_per_atom": 73, "magnetic_order": "ferromagnetic", "kind_of_order_is_decided_in_this_method": false}, "notes_on_the_results": {"notes": ["One atom of Si took the place of one of S or Mo in a ferromagnetic supercell of 68 atoms that repeats every 9.2 Å, and the atoms were relaxed in the fixed cell. Each of eight unlike sites was calculated.", "Its heat of solution on S5 is 0.85 eV, counted from Si (space group Fd-3m). By these energies the host lies above a mixture of other phases, and so can't grow in equilibrium. The conditions that those would set stand in for its growth, with a chemical potential, counted from the element at 0 K, of −1.47 eV for S. The heat would be 0.99 eV on S4, 1.19 eV on S1, 1.47 eV on S2, 1.52 eV on S3, 1.88 eV on Mo3, 1.98 eV on Mo2 and 2.03 eV on Mo1. At saturation the heat on S5 is 2.17 eV, with chemical potentials, counted from the elements at 0 K, of −1.32 eV for Si and −1.47 eV for S, in equilibrium with elemental Mo, solid MoS₂ from the Materials Project and solid Mo₃Si from the Materials Project. The higher the heat at saturation, the less dissolves. The host lies 73 meV per atom above its competing phases of other formulas, and is taken as level with them for the chemical potentials, which is a convention: setting them by the host and some of those phases could move a heat by many times that much.", "With the Si on S5, relaxing moves the nearest atoms: 4 Mo by 0.03 Å outwards on average. The Si ends 0.49 Å off the site, and as nearest neighbours has 4 Mo at 2.37 to 2.88 Å. By the cell's stress and the host's bulk modulus, each atom of Si would swell the crystal by 1.4 Å³, or 7% of a mean atom's volume. This state has no moments, and no run started with one on the solute.", "On S4 the Si would change the volume by +1.8 Å³, ends 0.58 Å off the site, and has 3 Mo at 2.36 to 2.54 Å. On S1 it would change the volume by −1.4 Å³, ends 0.89 Å off the site, and has 1 S at 2.29 Å and 2 Mo at 2.41 Å. On S2 it would change the volume by +0.9 Å³, ends 0.85 Å off the site, and has 1 S at 2.32 Å and 2 Mo at 2.40 Å. On S3 it would change the volume by +1.0 Å³, and has 4 Mo at 2.47 to 2.53 Å. On Mo3 it would change the volume by +7.3 Å³, ends 0.80 Å off the site, and has 4 S at 2.10 to 2.20 Å.", "No site between the atoms was calculated. Each cell was relaxed again after the Si had been pushed 0.3 Å off its place, so that no symmetry could hold it. That lowered the cell's energy by 0.50 eV for the lone Si on S1 and 0.41 eV for the lone Si on S2, and the results above are for those forms. A lower form may still have been missed. Zero-point motion and the entropy of vibrations are left out.", "The remaining notes are on the crystal's structure and ground state.", "The magnetic order is undecided, since the lowest states are too close to rank with confidence. DFT often gives a metal weak moments that the real one lacks, so this one's may not be real."]}, "run_times": {"this_property": ["Choice of a supercell: 1 s on 16 vCPUs (AMD EPYC).", "r²SCAN single point, 24 runs (68 atoms, 147 k-points): from 1.7 min to 26 min (both of those: spin-polarised) on 16 vCPUs, summing to 2.3 h.", "r²SCAN relaxation in a fixed cell, 42 runs (68 atoms, 18 k-points): from 67 s (8 steps) to 23 min (spin-polarised, 22 steps) on 16 vCPUs, summing to 5.0 h.", "Together these used 115 vCPU-hours.", "Its runs, timed or not, include those on the perfect crystal, but not any shared ones behind its elements' energies and its competing phases."]}}